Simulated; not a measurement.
{"formula": "Ti2SnC", "space_group": "P6_3/mmc", "property": "the elastic constants, and the bulk, shear and Young's moduli", "method": {"name": "small strains, starting from the crystal as relaxed in rev-vdW-DF2", "program": "VASP 6.6.1", "run_in": "rev-vdW-DF2", "as_run": ["VASP strained the relaxed crystal, in rev-vdW-DF2."], "in_general": "The cell is strained slightly along each independent direction, its atoms are relaxed, and the elastic constants are read from the stresses, in the ground state's own method and magnetic order. The moduli are Hill's means for a dense polycrystal at 0 K. They say how a perfect crystal gives at first, and nothing of when it yields or breaks. Our DFT code, VASP or ABINIT gives the forces and stresses, and our own scripts fit the constants to them. Outside our DFT code they also relax the atoms, and they correct VASP's stress for its cutoff."}, "notes": ["VASP strained the relaxed crystal, in rev-vdW-DF2."], "values": {"bulk_modulus_in_GPa": 143, "shear_modulus_in_GPa": 97, "Young's_modulus_in_GPa": 236}, "structure": {"cell": {"a": 3.16, "c": 13.678}, "sites": [["Ti", "4f", "1/3", "2/3", 0.5813], ["Sn", "2c", "1/3", "2/3", 0.25], ["C", "2a", 0, 0, 0]], "relaxed_in": "rev-vdW-DF2", "starting_structure": "a calculated one from the Materials Project"}, "notes_on_the_results": {"notes": ["Elastic constants in GPa (atoms relaxed under strains of about 2%, x along a and y in the plane of a and b): C₁₁ = 270, C₁₂ = 85.3, C₁₃ = 76.2, C₃₃ = 270, C₄₄ = 100.", "A polycrystal, by Hill's mean: bulk modulus 143 GPa, shear modulus 96.6 GPa, Young's modulus 236 GPa, Poisson's ratio 0.22."]}, "run_times": {"this_calculation": ["The learned potential PET-OMat, finite-difference Hessian to precondition DFT's relaxation, 4 runs (8 atoms): 10 s each on 4 vCPUs (AMD EPYC), summing to 40 s.", "VASP, rev-vdW-DF2 relaxation in a fixed cell for the elastic constants, 4 runs (8 atoms, 2,205 k-points): from 6.5 min (2 steps) to 39 min (3 steps) on 16 vCPUs (AMD EPYC), summing to 78 min.", "Together these used 21 vCPU-hours."]}}